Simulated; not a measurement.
{"subject": "A step of wet etching: the Ge–O bond of Ge(OH)₃–OSiH₃, attacked in water by HF₂⁻, with 4 further water molecules", "context": "The cluster is a free molecule that stands for one site of SiGe's oxide, with no lattice to hold it. The etchant is met in buffered and dilute HF. Clusters and etchants are crossed systematically, so this needn't be a workable etch, and one step's rate isn't a film's etch rate.", "cluster_smiles": "[OH][Ge:1]([OH])([OH])[O:2][SiH3]", "etchant_smiles": "[F-:3].F", "numbered_atoms": "1 is the centre, 2 leaves it, and 3 or an atom like it attacks. Protons on N, O, S and halogens are free to move, so the names are of the starting forms.", "total_charge": -1, "method": {"search": "A learned potential (OrbMol-v2), with a correction for the solvent that we fitted to DFT, searched at random for the complexes, intermediates and saddles, with protons passing directly or by way of the other molecules. It kept only paths on which the named etchant breaks the named bond, though a water may bind the centre too, and which leave the cluster's other bonds whole. So an attack by another of the molecules, on another bond or on a capping group may be faster. Most of that search ran on a quicker network that we taught to copy the potential, which then refined the lowest. All structures are closed shells, so no path by way of radicals, or of the solid's own electrons and holes, was searched.", "structures_and_vibrations": "B3LYP-D4 in PySCF, in a C-PCM continuum of water with SMD's radii (but at least 2 Å for metals), then converged the lowest candidates, followed each saddle downhill to both its ends by relaxations in short steps, and gave the vibrations, by differences of its forces. Its basis is def2-SVP on H to F, and def2-TZVP on heavier atoms without the main groups' f functions, with diffuse functions on N, chalcogens and halogens. Every structure, vibration and energy here is from DFT or beyond. ", "energies": "Final energies are single points by PySCF, in the def2-TZVPD basis with density fitting, in SMD's continuum of water at 25 °C, with SMD18's radii for Br and I and at least 2 Å for each metal. Elements past Kr have def2's scalar-relativistic core potentials, and there is no other relativity, no spin–orbit coupling and no counterpoise correction. The second continuum is C-PCM, with 1.2 times the van der Waals radii (1.32 Å for H, and at least 2.4 Å for metals) and no surface tensions. The values in a vacuum are on the same structures. There most ions with two or more negative charges don't bind their last electrons, which only the basis holds in. CCSD(T) is a composite estimate of its basis limit in a vacuum, with ωB97M-V's solvation energy added: Hartree–Fock in quadruple zeta, MP2's correlation extrapolated from triple and quadruple zeta (both by PySCF), and Psi4's DLPNO-CCSD(T) less its local MP2 in triple zeta, with its normal cut-offs, but for a tight one on pairs and looser ones on triples. The bases are jun-cc-pV(n+d)Z for H, B to F and Al to Cl, cc-pwCVnZ for the d block, and aug-cc-pwCVnZ less its highest diffuse shell for the heavier p block, with core potentials from Cu on. The d block's outer cores and the heavier p block's d shells are correlated, and other cores are frozen. On 14 small reactions of ours, the local approximation was 0.014 eV (0.6% of their mean size) from canonical CCSD(T) on average, and at most 0.04 eV (3%), and bound every complex a little too weakly.", "charges_and_bond_orders": "Charges, Wiberg's bond orders (both in intrinsic atomic orbitals) and frontier levels are ωB97M-V's in SMD. Atoms are numbered by their lines in that point's own structure, and angles are in degrees.", "free_energies": "A free energy adds to each method's energy the zero-point and thermal terms of a rigid rotor and harmonic oscillator, with Grimme's free-rotor entropy for soft modes, at 1 mol/L. Each state is the lowest arrangement that was found for it, with no symmetry number or entropy of conformers, so values are for one bond. Changes of conformer and of hydrogen bonds, the moves of protons away from an intermediate's centre or within the reactants' and products' complexes, and a metal's uptake of water are all taken to be fast.", "barriers_and_rates": "The barrier is the largest rise in free energy along the path, from the separate reactants, their complex, or any intermediate that is reached before that rise's top. B3LYP-D4, with estimated thermal terms, judges which minima off the path are so reached. But where such a minimum seemed deep enough to raise the barrier, and its way in lay within about 30 kJ/mol of that top, ωB97M-V at 25 °C settles it for all methods. Every method's barrier is along the path that is lowest by ωB97M-V, which needn't be its own lowest. Rates are Eyring's, with no tunnelling or recrossing. The continuum is that of pure water at 25 °C at every temperature, which is a rough stand-in for a hot or concentrated bath, and its own entropy is counted in the energy. Bringing molecules together costs a gas's entropy here, so a barrier from the separate reactants probably grows too fast with temperature, by roughly 15 kJ/mol in 100 K, and these rates give no reliable activation energy."}, "known_errors": "These calculations missed their check against measurements, in every method. On 31 measured rates of molecules in water, ωB97M-V's barriers are 13 kJ/mol (17%) off on average, which is over a hundredfold in rate. It orders 49 of 53 clearly different pairs of molecules' rates rightly, but its differences are about as far off as the measured ones are large. Against 19 etch rates of Si, Ge and their compounds, each taken as one site's barrier, it's 27 kJ/mol (30%) off, and orders only 16 of 21 clear pairs rightly, so it doesn't predict selectivities. Its 22 activation energies are 30 kJ/mol (51%) too low on average. No molecule tested an oxidation, fluoride's attack on Si, or any bond of Si or Ge but Si–O, and nothing tested HfO₂, ZrO₂, a low-k film or any III–V compound but AlN. In our own tests, three new searches in place of the one, with an earlier and less thorough way of following them up, moved 102 barriers by 4 kJ/mol (6%) on average, 13 of them by over 10, and by at most 26. Converging and vibrating the structures again in a triple-zeta basis on every atom moved 21 smaller cases' barriers by 1.2 kJ/mol (1.4%) on average, and by at most 4. The forces leave out the grid's response. Adding it, on a finer grid, moved 34 structures' free energies by 0.3 kJ/mol on average (0.4% of a typical barrier), and by at most 3.", "separate_reactants": {"about": "The zero of every level is the cluster alone at 1 mol/L, and the etchant together with its waters at 1 mol/L, each in the continuum. The etchant's waters are arranged as in a further search, for forms with fewer hydrogen bonds, whose softer vibrations lower the free energy. ", "cluster": {"centre": "Ge2", "centre's_charge": 1.8, "centre's_neighbours": [{"atoms": "Ge2–O5", "group": "O(Si), which leaves", "length_ang": 1.762, "bond_order": 0.74, "charge": -0.98, "hydrogen_bonds_accepted": 0}, {"atoms": "Ge2–O1", "group": "OH", "length_ang": 1.772, "bond_order": 0.78, "charge": -0.86, "hydrogen_bonds_accepted": 0, "angle_from_the_leaving_atom": 102}, {"atoms": "Ge2–O3", "group": "OH", "length_ang": 1.771, "bond_order": 0.78, "charge": -0.87, "hydrogen_bonds_accepted": 0, "angle_from_the_leaving_atom": 113}, {"atoms": "Ge2–O4", "group": "OH", "length_ang": 1.771, "bond_order": 0.78, "charge": -0.87, "hydrogen_bonds_accepted": 0, "angle_from_the_leaving_atom": 112}], "highest_filled_eV": -11.138, "lowest_empty_eV": 0.47, "imaginary_modes_counted_as_real_per_cm": ["2i"]}, "etchant_with_its_waters": {"molecules": "HF₂⁻ + 4 H₂O", "highest_filled_eV": -11.241, "imaginary_modes_counted_as_real_per_cm": ["29i", "7i"]}}, "mechanism": "associative: the centre takes a new group, and the bond breaks afterwards", "lowest_path_found": [{"point": "the reactants' complex", "molecules": "GeSiH₆O₄ + HF₂⁻ + 4 H₂O", "free_energy_at_25_C_kJ_per_mol": {"ωB97M-V": 16.1, "PBE0-D3(BJ)": 8.6, "r²SCAN-D4": 1.4, "LC-ωPBE-D3(BJ)": 21.4, "ωB97M-V in C-PCM": 9.5}, "energy_without_thermal_terms_by_ωB97M-V_kJ_per_mol": -72.4, "centre": "Ge2", "centre's_charge": 1.77, "centre's_neighbours": [{"atoms": "Ge2–O5", "group": "O(Si), which leaves", "length_ang": 1.765, "bond_order": 0.74, "charge": -0.98, "hydrogen_bonds_accepted": 0}, {"atoms": "Ge2–O1", "group": "OH", "length_ang": 1.764, "bond_order": 0.81, "charge": -0.89, "hydrogen_bonds_accepted": 0, "angle_from_the_leaving_atom": 106}, {"atoms": "Ge2–O3", "group": "OH", "length_ang": 1.78, "bond_order": 0.75, "charge": -0.86, "hydrogen_bonds_accepted": 1, "angle_from_the_leaving_atom": 106}, {"atoms": "Ge2–O4", "group": "OH", "length_ang": 1.773, "bond_order": 0.78, "charge": -0.87, "hydrogen_bonds_accepted": 1, "angle_from_the_leaving_atom": 110}]}, {"point": "saddle 1", "what": "Between the two ends of its descents, Ge2–F7 forms.", "unstable_mode_per_cm": "104i", "that_mode_mostly_changes": ["Ge2–F7"], "free_energy_at_25_C_kJ_per_mol": {"ωB97M-V": 34.7, "PBE0-D3(BJ)": 34.7, "r²SCAN-D4": 26.9, "LC-ωPBE-D3(BJ)": 41.7, "ωB97M-V in C-PCM": 24.6}, "energy_without_thermal_terms_by_ωB97M-V_kJ_per_mol": -47.8, "centre": "Ge2", "centre's_charge": 1.75, "centre's_neighbours": [{"atoms": "Ge2–O5", "group": "O(Si), which leaves", "length_ang": 1.788, "bond_order": 0.69, "charge": -0.99, "hydrogen_bonds_accepted": 0}, {"atoms": "Ge2–O1", "group": "OH", "length_ang": 1.782, "bond_order": 0.76, "charge": -0.84, "hydrogen_bonds_accepted": 1, "angle_from_the_leaving_atom": 99}, {"atoms": "Ge2–O3", "group": "OH", "length_ang": 1.787, "bond_order": 0.75, "charge": -0.83, "hydrogen_bonds_accepted": 1, "angle_from_the_leaving_atom": 100}, {"atoms": "Ge2–O4", "group": "OH", "length_ang": 1.771, "bond_order": 0.76, "charge": -0.85, "hydrogen_bonds_accepted": 1, "angle_from_the_leaving_atom": 103}, {"atoms": "Ge2–F7", "group": "F", "length_ang": 2.423, "bond_order": 0.15, "charge": -0.64, "hydrogen_bonds_accepted": 1, "angle_from_the_leaving_atom": 171}]}, {"point": "intermediate 1", "what": "an adduct", "molecules": "GeSiH₆O₄F⁻ + HF + 4 H₂O", "free_energy_at_25_C_kJ_per_mol": {"ωB97M-V": 14.6, "PBE0-D3(BJ)": 16.7, "r²SCAN-D4": 0.6, "LC-ωPBE-D3(BJ)": 23.3, "ωB97M-V in C-PCM": 4.5}, "energy_without_thermal_terms_by_ωB97M-V_kJ_per_mol": -76.1, "centre": "Ge2", "centre's_charge": 1.75, "centre's_neighbours": [{"atoms": "Ge2–O5", "group": "O(Si), which leaves", "length_ang": 1.879, "bond_order": 0.55, "charge": -1.0, "hydrogen_bonds_accepted": 1}, {"atoms": "Ge2–O1", "group": "OH", "length_ang": 1.804, "bond_order": 0.72, "charge": -0.88, "hydrogen_bonds_accepted": 0, "angle_from_the_leaving_atom": 91}, {"atoms": "Ge2–O3", "group": "OH", "length_ang": 1.806, "bond_order": 0.7, "charge": -0.86, "hydrogen_bonds_accepted": 1, "angle_from_the_leaving_atom": 95}, {"atoms": "Ge2–O4", "group": "OH", "length_ang": 1.803, "bond_order": 0.72, "charge": -0.89, "hydrogen_bonds_accepted": 0, "angle_from_the_leaving_atom": 92}, {"atoms": "Ge2–F8", "group": "F", "length_ang": 1.902, "bond_order": 0.44, "charge": -0.62, "hydrogen_bonds_accepted": 1, "angle_from_the_leaving_atom": 178}]}, {"point": "saddle 2", "what": "Between the two ends of its descents, Ge2–O5 breaks and H25 moves from F8 to O5.", "unstable_mode_per_cm": "60i", "that_mode_mostly_changes": ["Ge2–O5"], "free_energy_at_25_C_kJ_per_mol": {"ωB97M-V": 44.0, "PBE0-D3(BJ)": 48.5, "r²SCAN-D4": 34.5, "LC-ωPBE-D3(BJ)": 52.2, "ωB97M-V in C-PCM": 34.1}, "energy_without_thermal_terms_by_ωB97M-V_kJ_per_mol": -41.9, "centre": "Ge2", "centre's_charge": 1.76, "centre's_neighbours": [{"atoms": "Ge2–O5", "group": "OH(Si), which leaves", "length_ang": 2.224, "bond_order": 0.27, "charge": -0.88, "hydrogen_bonds_accepted": 1}, {"atoms": "Ge2–O1", "group": "OH", "length_ang": 1.772, "bond_order": 0.8, "charge": -0.88, "hydrogen_bonds_accepted": 0, "angle_from_the_leaving_atom": 86}, {"atoms": "Ge2–O3", "group": "OH", "length_ang": 1.781, "bond_order": 0.75, "charge": -0.86, "hydrogen_bonds_accepted": 1, "angle_from_the_leaving_atom": 83}, {"atoms": "Ge2–O4", "group": "OH", "length_ang": 1.784, "bond_order": 0.75, "charge": -0.85, "hydrogen_bonds_accepted": 1, "angle_from_the_leaving_atom": 87}, {"atoms": "Ge2–F7", "group": "F", "length_ang": 1.816, "bond_order": 0.54, "charge": -0.63, "hydrogen_bonds_accepted": 0, "angle_from_the_leaving_atom": 179}], "other_changing_bonds": [{"atoms": "O5–H25", "length_ang": 1.064, "bond_order": 0.59}, {"atoms": "F8–H25", "length_ang": 1.347, "bond_order": 0.24}]}, {"point": "the products' complex", "molecules": "GeH₃O₃F₂⁻ + SiH₄O + 4 H₂O", "free_energy_at_25_C_kJ_per_mol": {"ωB97M-V": -0.1, "PBE0-D3(BJ)": 1.7, "r²SCAN-D4": -10.9, "LC-ωPBE-D3(BJ)": 9.8, "ωB97M-V in C-PCM": -12.8}, "energy_without_thermal_terms_by_ωB97M-V_kJ_per_mol": -92.9, "centre": "Ge2", "centre's_charge": 1.8, "centre's_neighbours": [{"atoms": "Ge2–O5", "group": "OH(Si), which leaves", "length_ang": 4.575, "bond_order": 0, "charge": -0.92, "hydrogen_bonds_accepted": 1}, {"atoms": "Ge2–O1", "group": "OH", "length_ang": 1.795, "bond_order": 0.74, "charge": -0.89, "hydrogen_bonds_accepted": 0}, {"atoms": "Ge2–O3", "group": "OH", "length_ang": 1.804, "bond_order": 0.7, "charge": -0.85, "hydrogen_bonds_accepted": 1}, {"atoms": "Ge2–O4", "group": "OH", "length_ang": 1.804, "bond_order": 0.7, "charge": -0.84, "hydrogen_bonds_accepted": 1}, {"atoms": "Ge2–F7", "group": "F", "length_ang": 1.849, "bond_order": 0.48, "charge": -0.62, "hydrogen_bonds_accepted": 1}, {"atoms": "Ge2–F8", "group": "F", "length_ang": 1.867, "bond_order": 0.48, "charge": -0.65, "hydrogen_bonds_accepted": 0}]}], "barrier": {"at_25_C_kJ_per_mol": {"ωB97M-V": 44.0, "PBE0-D3(BJ)": 48.5, "r²SCAN-D4": 35.1, "LC-ωPBE-D3(BJ)": 52.2, "ωB97M-V in C-PCM": 34.1}, "range_over_the_methods_kJ_per_mol": 18.1, "that_range_as_percent_of_ωB97M-V's_barrier": 41, "by_ωB97M-V_it_runs": "from the separate reactants to saddle 2", "its_parts_by_ωB97M-V_kJ_per_mol": {"energy_in_a_vacuum": -74.3, "the_continuum": 32.4, "zero_point_energy": 16.6, "thermal_enthalpy": -7.3, "minus_T_times_entropy": 76.5}, "the_same_rise_by_the_structures'_B3LYP-D4_kJ_per_mol": 44.2}, "rates": [{"celsius": 25, "barrier_by_ωB97M-V_kJ_per_mol": 44.0, "log10_of_the_rate_per_second_with_1_mol_per_L_of_etchant": {"ωB97M-V": 5.1, "PBE0-D3(BJ)": 4.3, "r²SCAN-D4": 6.6, "LC-ωPBE-D3(BJ)": 3.6, "ωB97M-V in C-PCM": 6.8}, "log10_of_the_dilute_rate_constant_from_the_separate_reactants_by_ωB97M-V_L_per_mol_s": 5.1}, {"celsius": 80, "barrier_by_ωB97M-V_kJ_per_mol": 57.4, "log10_of_the_rate_per_second_with_1_mol_per_L_of_etchant": {"ωB97M-V": 4.4, "PBE0-D3(BJ)": 3.7, "r²SCAN-D4": 5.8, "LC-ωPBE-D3(BJ)": 3.1, "ωB97M-V in C-PCM": 5.8}}], "other_minima": [{"point": "intermediate 2", "what": "an adduct", "molecules": "GeSiH₇O₄F + F⁻ + 4 H₂O", "free_energy_at_25_C_kJ_per_mol": {"ωB97M-V": 11.3, "PBE0-D3(BJ)": 15.1, "r²SCAN-D4": -0.6, "LC-ωPBE-D3(BJ)": 20.4, "ωB97M-V in C-PCM": 5.6}, "energy_without_thermal_terms_by_ωB97M-V_kJ_per_mol": -80.4, "centre": "Ge2", "centre's_charge": 1.77, "centre's_neighbours": [{"atoms": "Ge2–O5", "group": "O(Si), which leaves", "length_ang": 1.791, "bond_order": 0.69, "charge": -0.99, "hydrogen_bonds_accepted": 0}, {"atoms": "Ge2–O1", "group": "OH", "length_ang": 1.775, "bond_order": 0.79, "charge": -0.89, "hydrogen_bonds_accepted": 0, "angle_from_the_leaving_atom": 119}, {"atoms": "Ge2–O3", "group": "OH₂", "length_ang": 1.986, "bond_order": 0.42, "charge": -0.71, "hydrogen_bonds_accepted": 0, "angle_from_the_leaving_atom": 85}, {"atoms": "Ge2–O4", "group": "OH", "length_ang": 1.801, "bond_order": 0.71, "charge": -0.85, "hydrogen_bonds_accepted": 1, "angle_from_the_leaving_atom": 120}, {"atoms": "Ge2–F7", "group": "F", "length_ang": 1.853, "bond_order": 0.49, "charge": -0.63, "hydrogen_bonds_accepted": 0, "angle_from_the_leaving_atom": 91}]}], "net_reaction": {"about": "That bond's reaction with the neutral reagent, between separate molecules in the continuum with no explicit water, each at 1 mol/L but for water, which is pure. Against eight measured equilibria, ωB97M-V's net reactions are 28 kJ/mol (109%) too favourable for the four in which HF replaces a borate's OH, and 6 (47%) off on average for the rest. Against the NBS tables (Wagman et al., J. Phys. Chem. Ref. Data 11, Suppl. 2, 1982), ωB97M-V in SMD hydrates a lone HF 14 kJ/mol (43%) too weakly, and a water 4 kJ/mol (16%) too strongly, which by itself makes the side with HF too high.", "smiles": "F + [OH][Ge]([OH])([OH])[O][SiH3] >> O[SiH3] + [OH][Ge]([OH])([OH])[F]", "free_energy_at_25_C_kJ_per_mol": {"ωB97M-V": -21.6, "PBE0-D3(BJ)": -20.3, "r²SCAN-D4": -24.2, "LC-ωPBE-D3(BJ)": -19.8, "CCSD(T)": -17.1, "ωB97M-V in C-PCM": -17.2}, "energy_without_thermal_terms_by_ωB97M-V_kJ_per_mol": -16.5}, "other_saddles_or_held_points": {"about": "These are the structures' own B3LYP-D4 energies, with no thermal terms, above the reactants' complex. None is on the paths above.", "list": [{"between": ["intermediate 2", "intermediate 1"], "is_a_saddle": true, "energy_kJ_per_mol": 20.4, "changing_bonds_ang": ["O–H 1.19", "F–H 1.40", "O–H 1.04", "O–H 1.23"]}, {"between": ["the products' complex", "an adduct"], "is_a_saddle": true, "energy_kJ_per_mol": 27.0, "changing_bonds_ang": ["Ge–O 2.66"]}, {"between": ["an adduct", "an adduct"], "is_a_saddle": true, "energy_kJ_per_mol": 36.4, "changing_bonds_ang": ["O–H 1.54", "O–H 1.20", "O–H 1.02", "O–H 1.23"]}, {"between": ["an adduct", "an adduct"], "is_a_saddle": true, "energy_kJ_per_mol": 37.2, "changing_bonds_ang": ["O–H 1.54", "O–H 1.53", "O–H 1.03", "O–H 1.20", "O–H 1.03", "O–H 1.22"]}, {"between": ["the products' complex", "an adduct"], "is_a_saddle": true, "energy_kJ_per_mol": 39.5, "changing_bonds_ang": ["Ge–O 2.65"]}, {"between": ["intermediate 2", "an adduct"], "is_a_saddle": true, "energy_kJ_per_mol": 42.4, "changing_bonds_ang": ["Ge–F 2.57"]}, {"between": ["intermediate 1", "an adduct"], "is_a_saddle": true, "energy_kJ_per_mol": 50.4, "changing_bonds_ang": ["Ge–F 2.36", "F–H 1.13", "O–H 1.23"]}, {"between": ["intermediate 1", "an adduct"], "is_a_saddle": true, "energy_kJ_per_mol": 53.3, "changing_bonds_ang": ["O–H 2.46"]}]}, "starts_in_the_search": 9086, "series": ["Ge–OSiH₃, with OH or F on the centre, in which what changes is the number of F groups on the centre", "Ge(OH)₃–OSiH₃ with each etchant"], "structures_ang": {"the separate cluster": ["O 1.865 -1.162 -1.121", "Ge 0.266 -0.451 -0.840", "O -0.191 0.815 -1.991", "O -1.086 -1.580 -1.021", "O 0.420 0.152 0.808", "Si -0.483 0.978 1.921", "H 1.944 -1.561 -2.004", "H 0.478 1.516 -2.065", "H -0.996 -2.368 -0.460", "H -0.630 2.396 1.510", "H 0.240 0.899 3.210", "H -1.827 0.366 2.054"], "the reactants' complex": ["O 2.499 -0.652 -0.868", "Ge 1.161 -0.607 0.280", "O 0.616 1.041 0.675", "O -0.160 -1.626 -0.319", "O 1.796 -1.274 1.786", "Si 1.756 -0.916 3.397", "F -0.227 2.253 -1.516", "F -2.142 1.115 -2.056", "O -1.673 1.067 2.242", "O -2.555 -0.525 0.138", "O -0.726 -1.109 -3.048", "O 1.459 0.640 -3.020", "H 2.222 -0.194 -1.710", "H 0.308 1.535 -0.131", "H -1.063 -1.260 -0.081", "H 2.503 0.336 3.672", "H 2.394 -2.046 4.111", "H 0.356 -0.755 3.862", "H -1.232 1.681 -1.800", "H -0.806 1.107 1.775", "H -1.496 0.553 3.045", "H -2.523 0.095 -0.621", "H -2.368 0.035 0.927", "H -0.478 -1.437 -2.156", "H -1.346 -0.381 -2.845", "H 0.750 -0.021 -3.199", "H 0.975 1.343 -2.537"], "saddle 1": ["O 2.374 0.372 -0.909", "Ge 0.917 0.408 0.115", "O 0.659 1.834 1.161", "O -0.519 -0.340 -0.604", "O 1.427 -0.785 1.346", "Si 0.707 -2.072 2.071", "F 0.538 2.195 -1.477", "F -1.579 3.006 -1.897", "O -1.902 1.722 2.293", "O -2.732 1.116 -0.278", "O -0.196 -2.771 -1.813", "O 2.574 -2.249 -2.026", "H 2.266 1.037 -1.611", "H 0.560 2.611 0.584", "H -1.364 0.191 -0.504", "H 0.579 -3.217 1.135", "H -0.645 -1.719 2.574", "H 1.564 -2.474 3.212", "H -0.602 2.638 -1.718", "H -0.965 1.807 2.006", "H -2.134 2.589 2.659", "H -2.475 1.879 -0.838", "H -2.557 1.407 0.648", "H -0.318 -3.436 -1.119", "H -0.392 -1.911 -1.369", "H 1.624 -2.496 -1.980", "H 2.592 -1.341 -1.662"], "intermediate 1": ["O -2.576 1.276 -1.056", "Ge -0.955 0.908 -0.356", "O 0.240 0.003 -1.364", "O -0.398 1.617 1.205", "O -1.625 -0.621 0.506", "Si -2.965 -1.527 0.253", "F 2.665 -0.310 1.716", "F -0.297 2.496 -1.170", "O 2.702 0.607 -0.484", "O 0.449 -1.980 1.716", "O 0.399 -2.732 -0.940", "O 2.194 3.272 -0.569", "H -2.525 2.073 -1.606", "H 0.196 -0.974 -1.224", "H 2.187 3.710 0.296", "H -4.200 -0.842 0.718", "H -3.142 -1.881 -1.181", "H -2.814 -2.785 1.029", "H 1.247 3.078 -0.765", "H 1.821 0.347 -0.876", "H 2.691 0.116 0.750", "H 1.213 -1.368 1.765", "H -0.304 -1.425 1.406", "H 1.253 -3.045 -1.275", "H -0.635 1.010 1.924", "H 0.528 -2.620 0.033", "H 2.653 1.599 -0.451"], "saddle 2": ["O -0.585 1.932 -1.647", "Ge 0.259 0.510 -1.011", "O 1.349 0.722 0.382", "O -0.267 -1.135 -1.458", "O -1.303 0.464 0.570", "Si -1.029 -0.311 2.029", "F 1.544 0.526 -2.294", "F -1.973 2.765 0.469", "O 0.539 3.267 1.472", "O 1.702 -2.915 -0.732", "O 3.444 -0.979 0.135", "O -2.938 -1.429 -0.859", "H -1.159 2.364 -0.967", "H 2.183 0.191 0.278", "H -1.215 -1.321 -1.247", "H -0.263 -1.542 1.747", "H -0.305 0.561 2.979", "H -2.347 -0.667 2.611", "H 2.897 -1.724 -0.224", "H -0.385 3.185 1.148", "H 0.954 2.429 1.186", "H 0.945 -2.352 -1.026", "H 1.973 -3.405 -1.523", "H 4.059 -0.750 -0.578", "H -1.686 1.456 0.603", "H -2.889 -0.566 -0.409", "H -3.504 -1.278 -1.632"], "the products' complex": ["O 1.612 3.725 -0.481", "Ge 0.541 2.296 -0.298", "O 0.114 1.303 -1.743", "O -0.010 1.805 1.348", "O -1.728 -1.587 0.540", "Si -3.071 -0.621 0.488", "F 2.046 1.245 -0.074", "F -0.987 3.344 -0.528", "O 0.180 -0.807 2.171", "O 2.141 -2.804 -1.244", "O 2.633 -1.215 0.969", "O -0.155 -1.454 -1.768", "H 1.073 4.518 -0.631", "H 2.512 -0.327 0.573", "H -0.882 2.189 1.533", "H -4.116 -1.375 -0.243", "H -2.797 0.650 -0.229", "H -3.544 -0.299 1.858", "H 0.001 -0.481 -1.773", "H -0.714 1.633 -2.128", "H 0.134 0.155 1.951", "H 1.053 -1.084 1.799", "H -0.729 -1.592 -0.983", "H 2.511 -1.836 0.211", "H 1.884 -3.713 -1.029", "H 1.289 -2.342 -1.469", "H -0.990 -1.331 1.179"], "intermediate 2": ["O -0.995 -1.288 -1.376", "Ge -1.103 0.467 -1.136", "O 0.312 0.546 0.254", "O -0.060 1.603 -2.068", "O -2.194 1.091 0.139", "Si -3.770 1.576 0.068", "F -2.445 0.585 -2.409", "F 2.600 -0.487 -0.048", "O 1.157 -2.660 -0.392", "O 2.605 -1.135 2.515", "O 2.569 0.630 -2.499", "O -0.076 -0.614 2.579", "H -0.224 -1.728 -0.937", "H 0.054 0.147 1.142", "H -0.498 1.830 -2.904", "H -3.951 2.727 -0.851", "H -4.134 2.000 1.442", "H -4.672 0.474 -0.347", "H 0.888 -0.809 2.705", "H 1.007 -3.022 0.494", "H 1.786 -1.906 -0.257", "H 2.709 -0.858 1.568", "H 3.161 -0.526 3.023", "H 2.691 0.192 -1.627", "H 1.663 1.000 -2.432", "H 1.233 0.170 0.056", "H -0.314 -0.007 3.297"]}, "run_times": ["search by a learned potential (OrbMol-v2) plus a model of solvation (27 atoms): 721 s on 32 vCPUs (Intel Xeon).", "convergence of saddles, with the descents to their ends, by B3LYP-D4 in C-PCM water, in PySCF, 11 runs (27 atoms): 280 to 1,405 s each on 8 vCPUs (AMD EPYC).", "relaxation of the lowest candidates by B3LYP-D4 in C-PCM water, in PySCF, 5 runs (27 atoms): 52 to 551 s each on 8 vCPUs (AMD EPYC, Intel Xeon).", "vibrations by B3LYP-D4 in C-PCM water, in PySCF, 6 runs (27 atoms): 349 to 717 s each on 32 vCPUs (AMD EPYC, Intel Xeon).", "def2-TZVPD single points in PySCF, in four functionals in SMD water, and in ωB97M-V also in C-PCM and a vacuum, 12 runs (27 atoms): 491 to 853 s each on 8 vCPUs (AMD EPYC, Intel Xeon).", "search by a learned potential (OrbMol-v2) plus a model of solvation, 2 runs (12 to 15 atoms): 72 to 422 s each on 16 vCPUs (AMD EPYC).", "relaxation of the lowest candidates by B3LYP-D4 in C-PCM water, in PySCF, 5 runs (2 to 15 atoms): 12 to 307 s each on 4 vCPUs (AMD EPYC, Intel Xeon).", "vibrations by B3LYP-D4 in C-PCM water, in PySCF, 5 runs (2 to 15 atoms): 7 to 337 s each on 4 vCPUs (AMD EPYC).", "search by a learned potential (OrbMol-v2) plus a model of solvation, 3 runs (2 to 8 atoms): 11 to 182 s each on 4 vCPUs (AMD EPYC).", "def2-TZVPD single points in PySCF, in four functionals in SMD water, and in ωB97M-V also in C-PCM and a vacuum, 5 runs (2 to 15 atoms): 11 to 194 s each on 4 vCPUs (AMD EPYC)."]}